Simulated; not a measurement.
{"title": "Selective deposition: the packing of a layer of PhNMe₂ [N,N-dimethylaniline] on bare Ru(0001)", "series": [{"series": "Selective deposition: a layer of PhNMe₂ [N,N-dimethylaniline] on each surface", "what_changes": "the surface"}, {"series": "Selective deposition: a layer of each inhibitor on bare Ru(0001)", "what_changes": "the inhibitor"}], "layer": "a layer of C₈H₁₀N from PhNMe₂, held by C–Ru and N–Ru bonds", "equation": "PhNMe₂ → C₈H₁₀N* + ½ H₂", "notation": "A star marks what is bound to the surface.", "method": {"slab": "The slab was cut from the bulk crystal, with 4 atomic layers. The lowest 2 are held at the bulk's places. Its pattern was then repeated in a wider cell. For this record DFT relaxed all but the 50 held atoms of the slab's 100 (Ru₁₀₀), in a periodic cell of 13.49 by 13.49 Å at 120° (1.57 nm²) that is 25 Å high.", "dft": "Plane-wave PAW DFT, with a cutoff of 510 eV (around which the plane waves fade out), a 2×2 mesh of k-points shifted from Γ by 0.5 and 0.5 of a step, Gaussian smearing of 0.2 eV and a dipole correction. Each gas is one molecule in a box, at the same cutoff. Structures were converged on r²SCAN+rVV10's own forces, nearly always to 0.04 eV/Å, and to 0.1 unless a doubt says otherwise, by our optimiser, in which a learned potential only chooses the next point. Each energy is then a single point with a search for lower electronic states, magnetic ones included. The values in optB88-vdW, rev-vdW-DF2 and RPBE are such single points on r²SCAN+rVV10's structures, and not those methods' own minima or saddles. RPBE has no dispersion term, so can put a state that dispersion binds, as it does a large adsorbed molecule, far too high.", "form": "Its form is the product of a first reaction on the clean face: scission of one of its C–H bonds. Our rule on r²SCAN+rVV10's rates picked it as the likeliest to last, of the forms that were calculated. The hydrogen that it leaves on the face is taken to go as H₂, with no barrier calculated. The fragment may well go on to lose more, which this layer leaves out.", "search": "Molecules were added one at a time, from 405 starts in all, which the potential PET-MAD (PET-MAD-S 1.6, learned from r²SCAN without spin), with D3(BJ) added, relaxed and ranked. The molecules could change their sites, and evenly spaced starts were tried too. The best were also annealed from 450 K with a second learned potential. At each listed coverage DFT took a few steps from the best few of each search, and relaxed the lowest. A lower packing may exist."}, "known_errors": ["This method's transition states missed our check against measurements: r²SCAN+rVV10 put 18 of 19, mostly of small molecules on silicon and metals, lower against the gas than experiments do, and was off by 0.38 eV on average (76% of their mean size, or 3.7 decades in a rate at 250 °C), and rev-vdW-DF2 by 0.30 eV (59%). A second check judged r²SCAN+rVV10's mean errors by pass marks that we fixed beforehand. Its measurements are mostly of small molecules, and its desorptions mostly of weakly bound ones, near 200 K. The 55 free-energy barriers to desorption from metals were 22% off, mostly too high, which passes, but is no better than guessing one value for all (rev-vdW-DF2 was 30% off, mostly too low, and misses). Without Au and Ag r²SCAN+rVV10's error is 32%, which would miss. The 31 on bare oxides and graphite were 18% off, which passes (rev-vdW-DF2 was 29% off, and misses). The 20 prefactors of desorption were 1.5 decades off, mostly too high, which only just passes, but is no better than guessing one value for all. The 16 free-energy barriers to a first reaction on metals were 26% off, mostly too low, which misses (rev-vdW-DF2 was 26% off, mostly too low, and misses). The 14 free-energy barriers to a layer's decomposition on metals were 51% off, mostly too high, which misses, and is no better than guessing one value for all (rev-vdW-DF2 was 50% off, and misses). The worst was four times too high, in a perfect layer that left its fragments no free site, and 3 more layers gave no value. The 10 chances that a precursor reacts at a collision were 4.2 decades off, too high in 8, which misses, and is no better than guessing one value for all (rev-vdW-DF2 was 4.0 decades off, too high in 8, and misses). About half of those references are our estimates from the dose that saturates a face, whereas the calculation is for its best site. The 12 chances that H₂ or CH₄ reacts at a collision with a metal were 1.6 decades off, too high in 12, which passes (rev-vdW-DF2 was 1.0 decades off, too high in 10, and passes). The 43 full layers' densities were 27% off, which misses. On metals the outcome was right for 42 of 43 molecules that react on heating, and 18 of 27 that leave whole, which misses. Another 5 of its slowest cases hadn't ended. No rate was checked for a precursor of Mo, Ru or Hf, on a native oxide, or for any precursor on a layer.", "Of 30 random early layers that were searched again, twice as hard and from another seed, 28 (nine on conductors) were compared in r²SCAN+rVV10, as the other two had since been given another form. The full layer's count changed in 10 (36%), by one molecule in seven and by two in three, so its density is rough. At the same coverage the mean energy of adding moved by 0.05 eV on average (4% of its mean size), either way. The first molecule's moved by over 0.1 eV in five, and by 0.69 eV (32%) at most.", "Every molecule takes one form, that of the first on the clean face, and counts only if it lies about as close to the face as that. Later reactions, such as further bonds to the face or cross-links, are left out, as are the barriers to adding each molecule. The cell holds a whole number of molecules, so the density comes in steps of 0.63 per nm². A real layer has disorder and gaps that so small a cell can't show.", "Energies are electronic ones, extrapolated to no smearing, with no zero-point, thermal or entropy terms and no spin–orbit coupling. They hold for this slab and coverage, and the slab's size wasn't varied for this case.", "These are calculated steps on ideal slabs, and no forecast of whether or where a film grows, even where the methods agree. A rule that we built on such steps called 22 of 50 published cases of selective deposition rightly (44%), where always saying “no selectivity” gets 25."], "coverages": {"about": "An energy of adding is the equation's, for each molecule that was added since the row before, and is negative where that is favourable. Heights are those of each molecule's top atom above the clean face's four highest heavy atoms. The hidden share and the widest opening (a circle's diameter) are of the molecules' van der Waals spheres, seen from straight above. The spacing is the mean distance to the nearest molecule's foot. Charges are Bader's, for each molecule's largest fragment. All but the energies are r²SCAN+rVV10's.", "in_order": [{"molecules": 0, "per_nm2": 0.0, "dipole_e_Å": 0.04, "work_function_eV": 5.14}, {"molecules": 1, "per_nm2": 0.6, "energy_of_adding_eV": {"r²SCAN+rVV10": -3.36, "rev-vdW-DF2": -2.94, "optB88-vdW": -2.65, "RPBE": -0.37}, "bonds_to_the_face": {"N–Ru": {"for_each_molecule": 1.0, "mean_Å": 2.18}, "C–Ru": {"for_each_molecule": 7.0, "mean_Å": 2.3}}, "heights_Å": [4.1], "spacing_Å": 13.5, "hidden_share": 0.32, "widest_opening_Å": 7.3, "charge_e": -0.55, "dipole_e_Å": 0.95, "work_function_eV": 4.08}, {"molecules": 2, "per_nm2": 1.3, "bonds_to_the_face": {"N–Ru": {"for_each_molecule": 1.0, "mean_Å": 2.19}, "C–Ru": {"for_each_molecule": 7.0, "mean_Å": 2.29}}, "heights_Å": [4.1, 4.1], "spacing_Å": 7.1, "hidden_share": 0.64, "widest_opening_Å": 5.3, "charge_e": -0.69, "dipole_e_Å": 1.57, "work_function_eV": 3.35}, {"molecules": 3, "per_nm2": 1.9, "is": "the full layer", "bonds_to_the_face": {"N–Ru": {"for_each_molecule": 1.0, "mean_Å": 2.25}, "C–Ru": {"for_each_molecule": 7.0, "mean_Å": 2.24}}, "heights_Å": [4.2, 4.2, 4.3], "spacing_Å": 7.1, "hidden_share": 0.9, "widest_opening_Å": 1.9, "charge_e": -0.83, "dipole_e_Å": 1.86, "work_function_eV": 2.98}, {"molecules": 4, "per_nm2": 2.5, "is": "one more than the full layer", "bonds_to_the_face": {"C–Ru": {"for_each_molecule": 6.2, "mean_Å": 2.26}, "N–Ru": {"for_each_molecule": 0.5, "mean_Å": 2.38}}, "heights_Å": [4.3, 4.4, 4.6, 7.2], "spacing_Å": 6.1, "hidden_share": 0.97, "widest_opening_Å": 0.9, "charge_e": -0.74, "dipole_e_Å": 1.87, "work_function_eV": 2.96}]}, "full_layer": {"criterion": "By our own criterion the layer is full once further molecules would each gain over 2.0 eV less than the first, on average. That is, roughly and within bounds of our own, how much more weakly a molecule could bind and still be taken up and stay at 200 °C.", "molecules": 3, "per_nm2": 1.9, "count_by_each_method_among_the_listed_coverages": {"r²SCAN+rVV10": 3, "rev-vdW-DF2": 3, "optB88-vdW": 3, "RPBE": 3}}, "values": [{"quantity": "the energy of adding the first molecule", "eV": {"r²SCAN+rVV10": -3.36, "rev-vdW-DF2": -2.94, "optB88-vdW": -2.65, "RPBE": -0.37}, "agreement": "The slab's 3 methods with dispersion agree on the sign, and span 0.71 eV, or 21% of r²SCAN+rVV10's value. RPBE, without dispersion, has the same sign as r²SCAN+rVV10."}, {"quantity": "the mean energy of adding a molecule, up to the full layer", "eV": {"r²SCAN+rVV10": -2.64, "rev-vdW-DF2": -2.27, "optB88-vdW": -2.04, "RPBE": 0.46}, "agreement": "The slab's 3 methods with dispersion agree on the sign, and span 0.60 eV, or 23% of r²SCAN+rVV10's value. RPBE, without dispersion, has the opposite sign to r²SCAN+rVV10."}], "notes": ["On a 3×3 mesh of k-points, r²SCAN+rVV10 moves the first molecule's energy by +0.06 eV (2%).", "On a 3×3 mesh of k-points, r²SCAN+rVV10 moves the full layer's mean energy by +0.03 eV (1%)."], "structure": {"about": "The full layer as r²SCAN+rVV10 relaxed it, in Å, without the hydrogens on carbon. The vacuum lies along +z.", "cell_in_the_plane": [[13.49, 0.0], [-6.74, 11.68]], "molecules": ["C 8.20 7.61 15.71; N 8.87 7.15 14.48; C 10.24 7.70 14.39; C 8.86 5.71 14.34; C 7.55 5.06 14.38; C 7.57 3.60 14.47; C 8.78 2.85 14.47; C 10.09 3.48 14.42; C 10.07 4.94 14.37", "C 4.47 10.61 15.47; N 4.17 9.58 14.46; C 5.21 8.53 14.37; C 2.81 9.14 14.41; C 1.78 10.15 14.50; C 0.41 9.74 14.47; C 0.04 8.35 14.54; C 1.06 7.37 14.49; C 2.47 7.75 14.46", "C 4.50 0.84 15.55; N 3.56 0.55 14.46; C 3.21 -0.88 14.36; C 2.46 1.47 14.38; C 2.79 2.87 14.50; C 1.75 3.84 14.43; C 0.36 3.44 14.49; C 0.05 2.04 14.43; C 1.10 1.03 14.43"], "atoms_of_the_face_that_they_are_bonded_to": "Ru 4.09 0.78 12.32; Ru 1.32 0.78 12.30; Ru 10.74 3.11 12.35; Ru 8.06 3.05 12.35; Ru 2.73 3.19 12.38; Ru -0.05 3.13 12.38; Ru 9.49 5.44 12.26; Ru 6.74 5.42 12.35; Ru 8.14 7.77 12.37; Ru 5.40 7.81 12.36; Ru 2.72 7.75 12.31; Ru 0.01 7.75 12.42; Ru -2.72 7.80 12.33; Ru 4.11 10.13 12.32; Ru 1.33 10.17 12.40; Ru -4.03 10.18 12.36"}, "run_times": ["search for a layer's packing with the learned potential PET-MAD and D3(BJ), 8 runs (119 to 252 atoms): 343 to 1,081 s each on 32 vCPUs (AMD EPYC, Intel Xeon).", "r²SCAN+rVV10 relaxation, with the learned potential PET-MAD choosing the steps, 3 runs (100 to 138 atoms): 84 to 327 s each on 16 vCPUs (AMD EPYC, Intel Xeon).", "r²SCAN+rVV10 single point, with a search for lower electronic states, 10 runs (100 to 233 atoms): 958 to 5,788 s each on 16 vCPUs (AMD EPYC, Intel Xeon).", "anneals by molecular dynamics, and relaxations with a learned potential, and not DFT, 7 runs (119 to 233 atoms): 134 to 228 s each on one shared H100.", "r²SCAN+rVV10 start of a relaxation, with the learned potential PET-MAD choosing the steps, 34 runs (119 to 233 atoms): 161 to 1,145 s each on 16 vCPUs (AMD EPYC, Intel Xeon).", "r²SCAN+rVV10 relaxation of a molecule in the DFT code, with the learned potential PET-MAD choosing the steps, 2 runs (2 to 20 atoms): 13 to 70 s each on 8 vCPUs (AMD EPYC, Intel Xeon).", "r²SCAN+rVV10 single point of a molecule in the DFT code, with a search for lower electronic states, 2 runs (2 to 20 atoms): 14 to 108 s each on 8 vCPUs (AMD EPYC, Intel Xeon).", "search for a layer's weakest molecule with the learned potential PET-MAD and D3(BJ) (157 atoms): 100 s on 16 vCPUs (AMD EPYC).", "rev-vdW-DF2 single point, with a search for lower electronic states, 6 runs (100 to 176 atoms): 384 to 1,625 s each on 16 vCPUs (AMD EPYC, Intel Xeon).", "optB88-vdW single point, with a search for lower electronic states, 6 runs (100 to 176 atoms): 568 to 1,617 s each on 16 vCPUs (AMD EPYC, Intel Xeon).", "RPBE single point, with a search for lower electronic states, 6 runs (100 to 176 atoms): 387 to 1,515 s each on 16 vCPUs (AMD EPYC, Intel Xeon).", "rev-vdW-DF2 single point of a molecule in the DFT code, with a search for lower electronic states, 2 runs (2 to 20 atoms): 14 to 26 s each on 8 vCPUs (AMD EPYC).", "optB88-vdW single point of a molecule in the DFT code, with a search for lower electronic states, 2 runs (2 to 20 atoms): 14 to 25 s each on 8 vCPUs (AMD EPYC).", "RPBE single point of a molecule in the DFT code, with a search for lower electronic states, 2 runs (2 to 20 atoms): 7 to 13 s each on 8 vCPUs (AMD EPYC).", "r²SCAN+rVV10 single point, with a search for lower electronic states, 3 runs (100 to 157 atoms): 806 to 1,377 s each on 32 vCPUs (AMD EPYC, Intel Xeon)."]}